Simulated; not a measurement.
{"series": "The resistivity of foreign atoms on the Ni site of Ni3Al", "what_changes": "the foreign element", "about": "These values are gathered from the members' own records, and the series may have further members that aren't given here. A pair of members is compared in the methods that have both. The methods disagree on it if two put it in opposite orders, each by more than any stated margin, and it's otherwise too close to tell if one is within that margin. Signs are counted likewise. A percentage is null where the mean size is within the margin. Agreement between methods doesn't show that they're right.", "quantities": [{"quantity": "the added resistivity in the dilute limit, in µΩ·cm per at.%, as a mean over directions", "methods_and_checks": ["The cold residual resistivity of a lone relaxed defect, by plane-wave PAW DFT, with no spin–orbit coupling. This method passed its lab check on elemental metals. The main method differed from the measured residual resistivities of 67 solutes and vacancies, in 12 elemental metals, by 30% on average, where our limit for passing is 35%. The 6 vacancies were off by a factor of 1.6 on average (5 too high), and the 12 solutes in cobalt by a factor of 1.6 on average (11 too low). The worst was a magnetic solute, too low by a factor of 4.9 in r²SCAN, but within a quarter in three other functionals. The main method differed from 6 less certain values, among them Ru's only two, by a factor of 2.3 on average. We found no measurement for Rh, Ir or a compound."]}]}